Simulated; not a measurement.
{"formula": "Rb2WO4", "space_group": "C2/m", "property": "point defect", "of": {"defect": "W vacancy"}, "method": {"name": "r²SCAN supercell at one k-point, searched from several starting structures in PBEsol, corrected for its size, and set against HSE06's band edges", "program": "VASP 6.6.1, with our DFT code for the band edges and the permittivity, and pydefect 0.10.1 for the correction"}, "notes": ["Charges from +2 to −6 were calculated, in a supercell of 56 atoms whose images lie 10.1 Å apart. There, at one mean-value k-point, away from Γ, VASP relaxed 36 defect structures with PBEsol, and then, with r²SCAN, the best at each charge that the defect held. A relaxation stops, often at its first step in the second functional, once it is predicted to gain under 4 meV more in the first or 8 meV in the second, and that gain is counted. One that runs out of steps may have up to 50 meV left. The size correction (after Kumagai and Oba) uses a static permittivity of 5.0 to 8.0 by axis.", "The remaining notes are on the crystal's structure and ground state.", "In a wide-gap oxide of Ti, V, Nb, Ta, Mo or W, the gap in r²SCAN is typically 0 to 15% below the measured edge of absorption, by our tests."], "caution": "Some of these results are doubtful; see the notes after them.", "values": {"stable_charges": null, "transition_levels": null}, "structure": {"cell": {"a": 12.874, "b": 6.27, "c": 7.874, "beta": 115.82}, "sites": [["Rb", "4i", 0.0104, 0, 0.2368], ["Rb", "4i", 0.3444, 0, 0.2553], ["W", "4i", 0.3257, 0, 0.7774], ["O", "4i", 0.1746, 0, 0.6258], ["O", "4i", 0.4097, 0, 0.6472], ["O", "8j", 0.1421, 0.2681, 0.0782]], "relaxed_in": "r²SCAN", "starting_structure": "a measured one from the Crystallography Open Database"}, "ground_state": {"method": "r²SCAN", "program": "our DFT code", "energy_above_hull_meV_per_atom": 0, "magnetic_order": "none"}, "notes_on_the_results": {"notes": ["The band edges are HSE06's, by our DFT code, 6.2 eV apart. Aligned by the mean electrostatic potential, HSE06's valence-band top lies 0.71 eV below r²SCAN's, and its conduction-band bottom 0.23 eV above r²SCAN's, whose gap is 5.24 eV with the supercell's settings. These values leave out spin–orbit coupling, which hardly changes the ground state's gap. Unless it is said below, a deep level stays put while those edges move, so its depth changes by that edge's shift.", "The defect's levels aren't settled, since at a charge of −2, −3, −4 and −6 the whole cell rearranged.", "The study goes on without counting those runs of the defect, so none of the numbers below is settled. That leaves no calculated state at a charge of −6, though one there may be stable. It may lie far lower, so any formation energy below may be far too high, and any charge beyond those that were calculated is a guess. As the Fermi level rises through the gap, the defect's charge goes from +2 to +1, then 0, then −1, then −2, then −4. (+2/+1) lies 0.24 eV above the valence-band top and 5.94 eV below the conduction-band bottom. (+1/0) lies 3.62 eV above the valence-band top and 2.55 eV below the conduction-band bottom. (0/−1) lies 4.14 eV above the valence-band top and 2.03 eV below the conduction-band bottom. (−1/−2) lies 5.02 eV above the valence-band top and 1.15 eV below the conduction-band bottom. (−2/−4) lies 5.07 eV above the valence-band top and 1.11 eV below the conduction-band bottom. It takes more than one electron at once (negative U), and there the charge −3 lies 0.12 eV higher.", "At a charge of −4, one O atom nearby moves 2.1 Å away from the site, and then has 1 W at 1.95 Å and 3 Rb at 2.63 to 2.78 Å, while 2 other O atoms move 1.9 to 2.1 Å, and two O have formed a bond of 1.51 Å. At a charge of −2, one O atom nearby moves 2.3 Å, into the empty site, and then has 2 O at 1.43 to 1.53 Å, while one other O atom moves 1.6 Å. At a charge of −1, with one unpaired electron and 71% of the atoms' spin on one O, one O atom nearby moves 2.4 Å, into the empty site, and then has 2 O at 1.42 to 1.47 Å, while one other O atom moves 1.5 Å. At a charge of 0, one O atom nearby moves 1.9 Å, into the empty site, and then has 3 O at 1.46 to 1.49 Å. At a charge of +1, with one unpaired electron and 99% of the atoms' spin on four O, one O atom nearby moves 1.9 Å, into the empty site, and then has 1 O at 1.31 Å, while one other O atom moves 1.9 Å, and 4 atoms have between them formed 2 O–O bonds of 1.30 Å.", "Formation energy, not settled: 3.54 eV with the Fermi level in mid-gap (0.22 eV at the valence-band top and −1.32 eV at the conduction-band bottom), under the conditions of growth that favour the defect most, with a chemical potential, counted from the element at 0 K, of −8.99 eV for W, in equilibrium with O₂ gas at 1000 K and 1 bar and solid Rb₄WO₅ from the Materials Project. Under the conditions that favour it least, it costs 8.99 eV more. Where the energy is below zero, the defect would form until it had moved the Fermi level.", "At a charge of 0 the defect can capture a hole from the valence-band top, which frees 3.62 eV. Its luminescence isn't settled, since its levels aren't, so these numbers are only for information. The atoms then rearrange, by 11.1 amu^½ Å in mass-weighted distance, and give 2.90 eV to phonons, so the emission peaks at 0.72 eV. Of that relaxation, 0.31 eV is the correction for the cell's size, mostly for the ions' polarisation beyond it. The motion and its forces are only those within the cell. An atom moves by 1.5 Å or more, so that distance is too long if a like site lies nearer. By the forces that set off that motion, the phonons' mean energy is 31 meV, and so the Huang–Rhys factor is 92. That makes the band 0.71 eV wide at half its height in the cold, and 0.96 eV at 300 K. The two states' parabolas cross 0.05 eV up, which is the classical barrier to capture without light. Any error in HSE06's gap passes into these energies.", "At a charge of −2, −3, −4 and −6 at least one starting structure didn't settle, or rearranged the whole cell, and is left out. At a charge of −4 or above, the vacancy's holes can bond the anions around it in many ways. So further starting structures brought those anions together, or moved one towards the empty site. The most promising new structures, if any, were also relaxed in r²SCAN, and count where it finds them clearly lower. A still lower one isn't ruled out. That near the valence-band top, and at so high a charge, (+2/+1) may not lie in the gap at all, given the error of the correction for the cell's size.", "These further numbers aren't settled. States at a charge of −2, −3, −4 and −6 aren't counted, since the whole cell rearranged. If they are counted, then by r²SCAN's own states, at +2, +1, 0, −1, −2, −3, −4 and −6, (0/−2) lies 2.06 eV below the conduction-band bottom, (−2/−3) lies 1.73 eV below the conduction-band bottom, the uncounted state at a charge of −4 misses being stable by 0.00 eV and the uncounted state at a charge of −6 misses being stable by 0.24 eV.", "At a charge of 0 it has in effect become O on W's site beside a vacancy of O. No barrier to that change was calculated, so a plain vacancy may persist, with other levels. Only the nearest neighbours are listed, so longer bonds may be left out."], "on_the_method": {"known_error": "This sort of defect wasn't checked systematically, but donors' levels deeper than 0.1 eV were 0.4 eV from measured ones on average, and anion vacancies' 0.6 eV; formation energies were 0.5 eV off for Schottky and Frenkel pairs, nearly all in halides, and a like calculation of neutral oxygen vacancies was 0.8 eV off."}}, "run_times": {"this_property": ["Our DFT code, r²SCAN single point (14 atoms, 36 k-points): 11 s on 4 vCPUs (Intel Xeon Platinum 8259CL).", "Our DFT code, HSE06 single point with band energies (14 atoms, 3×3×3 k-mesh, bands at 3 k-points): 88 s on 16 vCPUs (Intel Xeon).", "Our DFT code, r²SCAN single point with band energies (14 atoms, 75 k-points, bands at 4 k-points): 16 s on 4 vCPUs (Intel Xeon 6975P-C).", "Our DFT code, r²SCAN DFPT Γ-point phonons, permittivity and Born charges with their ground state (14 atoms, 36 k-points, further k-points of its own for the field's response): 51 s on 4 vCPUs (Intel Xeon 6975P-C).", "pydefect, finite-size charge corrections, 46 runs: 1 to 3 s each on 4 vCPUs, summing to 83 s.", "Its runs, timed or not, include those on the perfect crystal, and any on an element, but not those behind its hull of competing phases."]}}